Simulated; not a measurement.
{"material": "amorphous SiO₂/largely crystalline HfO₂ with an oxide layer of 75% Y and 25% Mg", "family": "dipole layers between amorphous silica and largely crystalline hafnia", "design": {"dopant": "Mg", "codopant": "Y", "share": 75}, "added_cations_1e14_per_cm2": {"Mg": 1.81, "Y": 5.44}, "method": "Learned potentials made this structure. NEP89 quenched the two films, and PET-MAD relaxed them, and then, with every mass set to 25 u, melted the middle of the stack at 5000 K, held it at 3200 K for 4.5 ps, cooled it to 1400 K in 9 ps and then to 100 K, and relaxed it. r²SCAN at 500 eV (PAW, Γ point, dipole correction) then relaxed it for up to 12 steps, towards 0.12 eV/Å. Atoms tagged 0 stayed where the potentials put them, and those tagged 2 moved as one body. The undoped stacks' and crystalline oxides' values were calculated beforehand in the DFT code, with the same PAW files. A threshold shift is the vacuum step of a blank, which is the same stack with a layer of HfO₂, less this stack's.", "check_against_measurements": "This method missed its check: for six elements, differences between mean shifts were 0.32 V off, where 0.25 was allowed and predicting no change gives 0.44. That supports a large change's direction, and not its size. The other quantities are unchecked. Measured with Y alone, in other stacks: −0.14 V for 0.1 nm of its oxide, and −0.22 V for 0.7 nm (Zheng et al., IEEE Transactions on Electron Devices, 2022).", "limits": "There is no silicon channel, gate metal or fixed charge, and the layer was put at the interface by hand. The potentials have no explicit long-range electrostatics. PET-MAD's energies favour large dipoles more than r²SCAN's do, so it probably exaggerates differences between layers. The slab's free faces can set its gap. The melt's height is fixed by an assumed volume for each oxide, which the added thickness mostly repeats.", "note": "This is one small glass. Its step scatters from glass to glass by 0.6 to 1.2 V, depending on the layer, so only the mean of many is a prediction. A state's shares are as the DFT code divides it among the atoms, and another division would give other shares.", "zero_of_the_shifts": "The blank only adds HfO₂ to HfO₂, which should shift nothing, yet its vacuum step lies 0.26 ± 0.05 V from that of the stack with no layer, for an unknown cause. So the zero of these shifts is unsure by about that much, and those from the blank were mostly more negative than the measured ones.", "threshold_shift_of_all_cells_V": {"mean": -0.417, "standard_error": 0.074, "cells": 127, "mean_from_the_stack_with_no_layer": -0.151}, "r2SCAN": {"vacuum_step_hafnia_less_silica_eV": -0.608, "slab_gap_eV": 3.99, "highest_filled_state_shares": {"Si": 0.0, "O": 0.95, "Hf": 0.05, "Y": 0.0, "Mg": 0.0}, "lowest_empty_state_shares": {"Si": 0.05, "O": 0.57, "Hf": 0.19, "Y": 0.15, "Mg": 0.04}, "threshold_shift_V": -1.244, "largest_force_left_eV_per_angstrom": 0.157, "dopants": {"Mg": {"effective_coordination_number": 3.49, "oxygen_bond_angstrom": 1.981, "share_of_its_oxygens_on_Si": 0.5, "share_of_its_oxygens_on_Hf": 0.5}, "Y": {"effective_coordination_number": 5.05, "oxygen_bond_angstrom": 2.244, "share_of_its_oxygens_on_Si": 0.48, "share_of_its_oxygens_on_Hf": 0.62}}, "Si_O_Si_bridges": 41, "oxygens_on_one_Si": 14, "O_O_bonds": 0}, "structure_from_the_learned_potentials": {"cell_angstrom": [10.5, 10.5, 29.0], "elements": "Si Si Si O O O O O Si O O O O O O O O O Si O Si O O O Si O O O O O Si O Si O O Si Si O Si Si Si O O O Si O O O Si O O Si O Si Si O O O O O O O O Si O O O Si Si O Si Si Hf O O Hf Hf O Hf O O O O O O Hf O Hf O Hf Hf O O Hf Hf O O O O Hf O O Hf O O O O Hf Hf Hf O Hf O O O O O Hf O O O O O Hf O Hf Hf O Hf O O O Hf O Hf O O O O O Hf O O O O Y O Y Y Mg O O Y Mg O O O Y Y O O O O", "tags": "1010001100100101101101001010101101011000111101100110110100011001010110001221222122211212222212121222111211211122111121211121212211112222212111211111111111111111111", "positions_angstrom": [[4.622, 9.554, 12.352], [5.356, 6.507, 5.909], [5.548, 1.574, 9.271], [4.18, 5.397, 5.748], [1.628, 4.806, 5.677], [1.114, 8.47, 7.843], [4.68, 2.534, 10.311], [2.981, 4.21, 11.836], [8.049, 5.33, 6.121], [6.78, 2.412, 8.574], [0.981, 1.082, 17.797], [6.089, 2.103, 6.057], [2.906, 4.525, 7.973], [0.512, 5.302, 15.15], [0.042, 10.028, 6.045], [8.428, 3.673, 11.804], [4.684, 6.629, 12.421], [6.75, 5.894, 5.316], [3.039, 5.589, 9.152], [6.102, 8.873, 12.396], [1.043, 8.726, 6.251], [5.442, 7.683, 9.935], [2.514, 9.02, 5.692], [9.442, 9.755, 8.377], [0.854, 1.757, 9.492], [4.476, 9.098, 7.595], [3.482, 9.527, 11.152], [7.927, 3.803, 6.63], [1.249, 9.769, 12.693], [8.487, 1.21, 6.826], [8.256, 5.139, 11.108], [1.543, 0.433, 10.098], [0.017, 8.71, 9.001], [8.886, 4.943, 9.605], [3.513, 2.834, 6.036], [0.767, 4.644, 16.624], [9.875, 2.936, 11.866], [0.571, 7.324, 5.591], [4.574, 1.642, 6.409], [4.758, 7.742, 8.429], [3.232, 2.828, 10.922], [10.098, 2.204, 10.406], [6.141, 0.31, 10.027], [2.935, 1.797, 12.156], [0.358, 5.767, 6.03], [2.063, 2.824, 9.781], [0.821, 8.681, 10.463], [5.62, 6.753, 7.492], [9.351, 6.058, 8.556], [1.681, 5.662, 10.063], [9.122, 6.248, 11.834], [4.083, 9.208, 6.015], [4.347, 5.319, 10.072], [1.666, 5.192, 11.593], [9.804, 0.37, 7.249], [9.56, 7.452, 9.32], [4.896, 7.964, 5.29], [0.142, 5.61, 7.651], [4.504, 1.344, 8.013], [10.101, 2.006, 13.117], [5.807, 7.781, 15.303], [0.369, 1.413, 7.953], [4.37, 0.25, 5.591], [5.294, 6.333, 10.951], [9.456, 5.36, 5.294], [0.522, 4.123, 12.05], [3.315, 7.041, 8.596], [1.858, 9.792, 11.181], [4.053, 1.675, 13.376], [8.207, 6.273, 7.442], [3.06, 4.377, 6.349], [7.349, 2.369, 7.038], [5.631, 4.102, 15.032], [9.866, 5.236, 23.654], [6.37, 8.043, 23.709], [6.329, 7.642, 17.433], [1.12, 9.194, 23.278], [9.868, 10.486, 23.655], [8.117, 3.944, 23.283], [4.612, 6.556, 17.8], [1.118, 7.724, 21.888], [1.117, 5.2, 21.696], [2.867, 5.236, 23.649], [8.363, 1.085, 17.566], [3.162, 4.21, 19.165], [2.868, 1.361, 22.179], [8.033, 8.386, 16.54], [8.12, 9.193, 23.282], [6.365, 2.794, 23.71], [6.367, 1.357, 22.185], [1.118, 3.944, 23.277], [8.116, 2.473, 21.896], [2.793, 7.985, 15.685], [2.869, 6.61, 22.179], [7.961, 5.234, 19.54], [4.627, 10.45, 21.697], [2.864, 9.369, 18.93], [2.869, 8.046, 23.705], [4.624, 5.201, 21.698], [4.619, 3.944, 23.28], [2.818, 1.143, 20.021], [2.795, 6.574, 19.997], [1.084, 10.37, 19.465], [8.119, 7.723, 21.893], [7.164, 5.175, 14.692], [6.416, 6.494, 20.059], [8.117, 5.197, 21.699], [4.149, 7.148, 14.356], [7.48, 8.742, 14.172], [9.857, 2.3, 18.392], [4.621, 7.725, 21.891], [9.866, 1.358, 22.182], [7.651, 6.088, 17.718], [10.051, 1.14, 20.026], [3.889, 5.211, 14.933], [5.989, 4.044, 19.173], [8.118, 10.448, 21.7], [6.577, 2.265, 18.358], [6.368, 5.234, 23.656], [3.744, 8.984, 13.584], [8.294, 3.293, 19.141], [9.809, 4.042, 16.997], [1.117, 10.45, 21.695], [9.274, 9.937, 16.778], [9.871, 8.046, 23.705], [4.627, 10.462, 19.523], [4.622, 9.194, 23.28], [1.116, 2.473, 21.888], [1.244, 5.186, 19.658], [8.052, 10.406, 14.896], [5.757, 9.104, 18.545], [9.844, 5.986, 19.947], [6.37, 6.608, 22.183], [4.619, 2.475, 21.89], [9.868, 6.609, 22.181], [6.369, 10.484, 23.658], [2.87, 10.487, 23.648], [0.102, 10.14, 15.302], [2.866, 2.796, 23.703], [0.843, 3.394, 19.117], [4.645, 5.44, 19.56], [6.233, 1.182, 20.041], [9.869, 2.796, 23.707], [0.024, 9.16, 18.208], [1.186, 5.851, 17.663], [2.082, 4.057, 14.179], [5.051, 0.541, 12.85], [10.297, 7.754, 12.55], [2.15, 9.957, 14.81], [9.596, 0.292, 13.674], [4.904, 3.013, 13.555], [4.698, 1.306, 18.026], [2.788, 2.399, 18.123], [7.276, 9.754, 11.086], [9.038, 7.542, 14.313], [8.696, 9.428, 12.431], [6.71, 5.583, 11.052], [8.791, 5.9, 15.768], [2.631, 7.577, 17.819], [6.086, 3.059, 16.552], [1.94, 3.563, 16.338], [1.69, 6.298, 12.748], [3.122, 1.42, 14.667]]}, "structure_after_r2SCAN": {"cell_angstrom": [10.5, 10.5, 29.0], "elements": "Si Si Si O O O O O Si O O O O O O O O O Si O Si O O O Si O O O O O Si O Si O O Si Si O Si Si Si O O O Si O O O Si O O Si O Si Si O O O O O O O O Si O O O Si Si O Si Si Hf O O Hf Hf O Hf O O O O O O Hf O Hf O Hf Hf O O Hf Hf O O O O Hf O O Hf O O O O Hf Hf Hf O Hf O O O O O Hf O O O O O Hf O Hf Hf O Hf O O O Hf O Hf O O O O O Hf O O O O Y O Y Y Mg O O Y Mg O O O Y Y O O O O", "tags": "1010001100100101101101001010101101011000111101100110110100011001010110001221222122211212222212121222111211211122111121211121212211112222212111211111111111111111111", "positions_angstrom": [[4.402, 9.32, 12.409], [5.356, 6.507, 5.909], [5.56, 1.537, 9.261], [4.18, 5.397, 5.748], [1.628, 4.806, 5.677], [1.114, 8.47, 7.843], [4.684, 2.458, 10.334], [2.966, 4.149, 11.784], [8.049, 5.33, 6.121], [6.78, 2.412, 8.574], [0.402, 0.517, 17.409], [6.089, 2.103, 6.057], [2.906, 4.525, 7.973], [0.084, 4.75, 14.814], [0.042, 10.028, 6.045], [8.421, 3.661, 11.775], [4.49, 6.519, 12.273], [6.75, 5.894, 5.316], [3.064, 5.577, 9.154], [5.873, 8.649, 12.354], [1.043, 8.726, 6.251], [5.494, 7.679, 9.912], [2.514, 9.02, 5.692], [9.442, 9.755, 8.377], [0.853, 1.703, 9.486], [4.476, 9.098, 7.595], [3.357, 9.33, 11.144], [7.927, 3.803, 6.63], [1.159, 9.715, 12.658], [8.487, 1.21, 6.826], [8.313, 5.144, 11.093], [1.5, 0.341, 10.055], [0.017, 8.71, 9.001], [8.84, 4.919, 9.558], [3.513, 2.834, 6.036], [0.253, 4.102, 16.292], [9.831, 2.874, 11.84], [0.571, 7.324, 5.591], [4.574, 1.642, 6.409], [4.758, 7.742, 8.429], [3.22, 2.777, 10.885], [10.093, 2.138, 10.403], [6.13, 0.233, 9.95], [2.801, 1.722, 12.078], [0.358, 5.767, 6.03], [2.071, 2.753, 9.729], [0.749, 8.598, 10.469], [5.62, 6.753, 7.492], [9.351, 6.058, 8.556], [1.718, 5.636, 10.079], [9.357, 6.15, 11.724], [4.083, 9.208, 6.015], [4.437, 5.269, 9.971], [1.659, 5.157, 11.609], [9.804, 0.37, 7.249], [9.521, 7.466, 9.27], [4.896, 7.964, 5.29], [0.142, 5.61, 7.651], [4.504, 1.344, 8.013], [10.007, 1.898, 13.097], [5.275, 7.241, 15.107], [0.369, 1.413, 7.953], [4.37, 0.25, 5.591], [5.308, 6.292, 10.909], [9.456, 5.36, 5.294], [0.541, 4.013, 12.027], [3.315, 7.041, 8.596], [1.762, 9.699, 11.162], [3.887, 1.462, 13.31], [8.207, 6.273, 7.442], [3.06, 4.377, 6.349], [7.349, 2.369, 7.038], [5.218, 3.929, 14.965], [9.255, 4.685, 23.322], [5.758, 7.492, 23.378], [5.76, 7.102, 17.143], [0.508, 8.643, 22.946], [9.257, 9.934, 23.323], [7.505, 3.392, 22.951], [4.049, 5.98, 17.468], [0.507, 7.173, 21.556], [0.505, 4.648, 21.364], [2.255, 4.685, 23.318], [7.821, 0.543, 17.292], [2.567, 3.695, 18.86], [2.257, 0.809, 21.848], [7.489, 7.977, 16.32], [7.508, 8.642, 22.951], [5.753, 2.242, 23.378], [5.756, 0.806, 21.853], [0.506, 3.393, 22.946], [7.504, 1.921, 21.564], [2.148, 7.629, 15.408], [2.257, 6.059, 21.848], [7.36, 4.702, 19.222], [4.015, 9.898, 21.365], [2.284, 8.841, 18.601], [2.257, 7.495, 23.373], [4.012, 4.649, 21.366], [4.007, 3.392, 22.948], [2.208, 0.593, 19.696], [2.196, 6.045, 19.666], [0.512, 9.822, 19.16], [7.507, 7.172, 21.562], [6.844, 4.753, 14.454], [5.817, 5.98, 19.715], [7.506, 4.645, 21.368], [3.435, 6.757, 14.041], [6.995, 8.326, 14.134], [9.294, 1.787, 18.067], [4.009, 7.173, 21.56], [9.254, 0.806, 21.851], [7.105, 5.546, 17.382], [9.478, 0.592, 19.677], [3.378, 4.842, 14.703], [5.42, 3.49, 18.949], [7.506, 9.896, 21.368], [6.018, 1.732, 18.073], [5.756, 4.683, 23.325], [3.537, 8.81, 13.663], [7.736, 2.78, 18.792], [9.302, 3.476, 16.639], [0.505, 9.898, 21.364], [8.829, 9.466, 16.493], [9.26, 7.494, 23.374], [4.042, 9.922, 19.198], [4.01, 8.643, 22.949], [0.504, 1.922, 21.557], [0.642, 4.657, 19.338], [7.604, 10.043, 14.732], [5.108, 8.563, 18.216], [9.242, 5.458, 19.618], [5.758, 6.056, 21.852], [4.007, 1.923, 21.559], [9.256, 6.057, 21.85], [5.757, 9.933, 23.327], [2.258, 9.935, 23.317], [-0.346, 9.61, 14.928], [2.254, 2.245, 23.372], [0.275, 2.847, 18.831], [4.06, 4.904, 19.245], [5.642, 0.631, 19.72], [9.257, 2.244, 23.375], [-0.467, 8.563, 17.893], [0.584, 5.327, 17.341], [1.725, 3.369, 13.975], [4.865, 0.313, 12.83], [10.089, 7.81, 12.698], [1.795, 9.758, 14.82], [9.089, 0.191, 13.536], [4.753, 2.782, 13.464], [4.122, 0.766, 17.695], [2.226, 1.879, 17.865], [7.029, 9.409, 10.934], [8.564, 7.172, 14.127], [8.489, 9.248, 12.267], [6.788, 5.703, 11.139], [8.409, 5.486, 15.534], [2.052, 7.051, 17.505], [5.547, 2.675, 16.346], [1.437, 3.023, 16.108], [1.712, 6.309, 12.737], [2.839, 1.238, 14.526]]}, "run_times": ["melt and quench of 2 cells with the learned potential PET-MAD, 64 runs (163 atoms): 2,088 to 6,359 s each on 4 vCPUs (AMD EPYC, Intel Xeon).", "r²SCAN relaxation, 127 runs (163 atoms): 118 to 863 s each on 16 vCPUs (AMD EPYC, Intel Xeon).", "HSE06 single point, 4 runs (163 atoms): 732 to 803 s each on 16 vCPUs (AMD EPYC, Intel Xeon)."]}